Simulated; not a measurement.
{"formula": "Mg8RhIn5", "space_group": "I-4", "property": "orbital make-up of the electronic states", "method": {"name": "r²SCAN, with Löwdin's projections of the states", "program": "our DFT code", "known_error": "In our tests on 61 crystals, our DFT code and VASP agreed within 0.05 eV on a centre and 1 point on a share nine times in ten, but another choice of orbitals often changes a share by 10 to 60% of itself, and typically moves a centre by 0.1 eV, or by 0.3 for an early metal's d and 0.7 for a metal's p."}, "notes": ["Our DFT code projects the states on free atoms' orbitals, made orthogonal by Löwdin's method, and our own script averages over energy, so counts and shares are approximate.", "A shell's centre is the mean energy of the middle 80% of its filled states, over all its element's atoms, and its marks are the means around their 10% and 90% points. Its count includes its share of the bonds, so a formally empty shell has one too.", "Energies are from the Fermi level, and states are counted down to −12 eV, or −17 for In 5s and In 5p. A shell may have gaps between its marks, so its centre is a mean and needn't be a level. Weight in a distant band can pull a mark far out, and the centre too.", "Densities of states are of both spins, and are converged to about 5%, except beside narrow peaks and in dips. Those at the Fermi level are averaged over about 0.1 eV, so beside a steep edge they take in its tail.", "The rest of the states lies in shells that aren't named, such as most elements' outer s, or in no orbital, as between the atoms. Most metals' empty p shells aren't projected on, so their neighbours' counts and shares take in part of that weight.", "These states are calculated without spin–orbit coupling, which would split In 5p."], "values": {"filled_shells": {"Rh 4d": {"electrons_per_atom": 9.1, "centre_eV": -2.12, "lower_mark_eV": -2.9, "upper_mark_eV": -1.1}, "In 5s": {"electrons_per_atom": 1.6, "centre_eV": -5.21, "lower_mark_eV": -7.8, "upper_mark_eV": -1.5}, "In 5p": {"electrons_per_atom": 2.8, "centre_eV": -2.5, "lower_mark_eV": -5.9, "upper_mark_eV": -0.4}}, "states_at_the_fermi_level_per_eV_per_atom": 0.34, "mean_states_per_eV_per_atom_in_ranges_from_the_fermi_level": {"−1.5 to 0 eV": 0.46, "−0.3 to 0 eV": 0.41, "0 to 0.3 eV": 0.31, "0 to 1.5 eV": 0.36}, "shares_at_the_fermi_level_percent": {"In 5p": 54, "In 5s": 9, "Rh 4d": 5, "the rest": 32}, "states_at_the_fermi_level_per_eV_per_atom_of_its_element": {"Rh 4d": 0.23, "In 5s": 0.09, "In 5p": 0.52}}, "structure": {"cell": {"a": 8.468, "c": 8.893}, "sites": [["Mg", "8g", 0.0687, 0.1666, 0.2349], ["Mg", "8g", 0.0772, 0.2897, 0.9052], ["Rh", "2a", 0, 0, 0], ["In", "2c", 0, 0.5, 0.25], ["In", "8g", 0.098, 0.2362, 0.563]], "relaxed_in": "r²SCAN", "starting_structure": "a calculated one from the Alexandria database"}, "ground_state": {"method": "r²SCAN", "program": "our DFT code", "energy_above_hull_meV_per_atom": 93, "magnetic_order": "none"}, "notes_on_the_results": {"notes": ["Within 1.5 eV of the Fermi level the density of states, per eV and atom and averaged over about 0.1 eV, is highest (0.57) at the lower end of that range. Within 1.5 eV of the Fermi level it is lowest (0.30) at +0.25 eV."]}, "run_times": {"this_property": ["Our DFT code, r²SCAN single point with density of states (14 atoms, 6×6×6 k-mesh, 11×11×11 k-mesh for the density of states): 90 s on 16 vCPUs (Intel Xeon)."]}}